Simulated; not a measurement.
{"step": "Si–H–Si → Si–Si + H on a nearby anion, in a cell of charge +1", "site": "a vacancy of O", "place": "0.3 Å into the Si from interface 1, the upper (001) face of Si under SiO₂", "stack": "HfO₂/SiO₂ on Si(001)", "series": ["the reactions of one O vacancy (at O99, a vacancy of O) in a stack of HfO₂/SiO₂ on Si(001), by the reagent", "Si–H–Si → Si–Si + H on a nearby anion, in a cell of charge +1, at the vacancy that O99 leaves in a stack of HfO₂/SiO₂ on Si(001), and in stacks of the same bonding, by the channel's share of Ge"], "model": "The clean cell has 289 atoms and is 10.9 × 10.9 Å in the plane. It repeats 16 Å of Si, 6 Å of amorphous SiO₂, 10 Å of amorphous HfO₂ and 6 Å of amorphous SiO₂, with no vacuum. The cell is a periodic stack of 16 Å of Si(001), at its own r²SCAN lattice in the plane, and 10 Å of amorphous HfO₂, of about 9.5 g/cm³, with 6 Å of amorphous SiO₂ between them on each side. The channel's two faces have 24 Si–O and 4 Si–H bonds, and 2 Si–Si between their own atoms. The film has just enough oxygen to close every shell. The learned potentials NEP89 and PET-MAD melted the film and cooled it over about 160 ps, with restraints that kept the faces' chosen bonds, the layers and a small dipole, and kept it from crystallising. It was chosen from several such quenches for a clean gap and a weak field in the channel, in r²SCAN. r²SCAN made and undid 24 defects in it, to let it settle, and relaxed its atoms and its period. A real interface has many local structures, and this is only one model.", "method": "Plane-wave PAW DFT in our DFT code, with waves that fade out about a cutoff of 510 eV and end at 561, the one k-point (¼, ¼, ¼) and 0.01 eV of Gaussian smearing. A model of springs sketched routes for this step, with its possible partners and the sides from which they meet. A learned potential followed those, and proposed 2 routes. The meta-GGA r²SCAN took a single point at each one's top, and relaxed the ends of each, with all atoms free in a fixed lattice. It ran a climbing-image nudged elastic band of five inner images on 2 of them, and the one with about the lowest top is given, with a preference for the named bonds and for low ends. The screened hybrid HSE06 then relaxed that route's ends and band again. The values in the double range-separated hybrid HISS are single points on HSE06's structures. A charge's periodic images are removed by this study's own solution of Komsa and Pasquarello's model for layered dielectrics. A band edge is the bulk's in the same functional, lined up by the potential in its layer. Every functional's start, top and end were solved with a search for lower electronic states. This is one step at one site of one model, and another mechanism can be lower. The energies have no vibrations, tunnelling or temperature.", "known_errors": "Against 10 measured activation energies of H₂'s reaction with dangling bonds and of the H's loss, with zero-point terms, HSE06 was 0.35 eV off on average (16% of their size). That missed our marks, but beat predicting no change between like cases. The others' mean misses were: HISS 0.36 eV (17%), r²SCAN 0.39 eV (18%). At the Si and Ge of a channel, its barriers counted from H₂ in the gas were on average 0.33 eV too low (21%), and its energies to free an H atom 0.48 eV too high (18%). Some of the measured barriers count from H₂ dissolved in the oxide, which could move that first error by 0.1 eV (6%) either way. Those are all in Si, SiGe, SiC or SiO₂, and no other material's, passivant's or step's energy was checked. In 162 cases drawn at random, a wider search from another seed found a top over 0.1 eV lower in r²SCAN for 11, by up to 1.05 eV (65% of its barrier). In 124 cases, VASP's r²SCAN barrier on the same structures differed by 0.01 eV on average (0.9%).", "notes": ["In r²SCAN another route's end, with the products placed otherwise, lies 0.06 eV under this one's, so the barrier from there is that much higher."], "conventions": "The reaction energy is the end's less the start's. Each is this route's own local minimum, with the reactants or the products side by side, and their lowest form can lie well under it. Atoms keep their numbers in the clean stack, but for added ones and the site's own H, which follow those, and z runs across the layers. Each near atom is given in one periodic image, so a bond may cross the cell's edge. An IAO charge is an atom's charge in our DFT code's intrinsic atomic orbitals. This thin cell's gap is wider than the bulk's, so it can hold a carrier on atoms that it would leave in a thick layer.", "bonds_in_HSE06": {"broken": ["Si95–H290", "Si96–H290"], "formed": ["Si95–Si96", "O106–H290"]}, "barrier_eV": {"HSE06": 2.17, "HISS": 2.39, "r²SCAN": 2.21}, "reverse_barrier_eV": {"HSE06": 1.45, "HISS": 1.57, "r²SCAN": 1.35}, "reaction_energy_eV": {"HSE06": 0.72, "HISS": 0.82, "r²SCAN": 0.86}, "agreement_of_the_functionals": {"spread_of_the_barrier": "0.22 eV, or 10% of HSE06's barrier", "all_give_the_reaction_energy_one_sign": true}, "paths": {"HSE06": {"distance_along_it_angstrom": [0.0, 0.81, 1.65, 2.47, 3.31, 4.14, 4.93], "uncorrected_energy_eV": [0.0, 0.35, 2.15, 1.0, 0.85, 0.74, 0.67], "lengths_angstrom": {"Si95–Si96": [3.33, 3.11, 2.76, 2.52, 2.48, 2.48, 2.49], "Si95–H290": [1.68, 1.7, 1.71, 2.22, 2.35, 2.36, 2.35], "Si96–H290": [1.66, 1.61, 2.05, 2.73, 3.21, 3.69, 4.12], "O106–H290": [2.51, 2.15, 1.28, 0.97, 0.97, 0.97, 0.97]}}, "r²SCAN": {"distance_along_it_angstrom": [0.0, 0.77, 1.67, 2.5, 3.24, 4.05, 4.96], "uncorrected_energy_eV": [0.0, 0.31, 2.19, 1.14, 1.01, 0.9, 0.82], "lengths_angstrom": {"Si95–Si96": [3.34, 3.13, 2.76, 2.52, 2.48, 2.48, 2.49], "Si95–H290": [1.68, 1.7, 1.72, 2.23, 2.35, 2.36, 2.35], "Si96–H290": [1.66, 1.61, 2.08, 2.75, 3.19, 3.66, 4.15], "O106–H290": [2.52, 2.2, 1.28, 0.97, 0.97, 0.97, 0.97]}}}, "hydrogen's_vibrations_in_r²SCAN": {"moving_atoms_with_all_others_held": ["H290"], "harmonic_modes_per_cm": {"start": [595, 788, 1625], "top": ["1465i", 689, 1685], "end": [334, 1100, 3559]}, "zero_point_energy_to_add_eV": {"barrier": {"H": -0.039, "D": -0.028}, "reverse_barrier": {"H": -0.162, "D": -0.115}, "reaction_energy": {"H": 0.123, "D": 0.087}}}, "rates": {"about": "Estimates as (kT/h) exp(−barrier/kT), with any zero-point term above, and with no entropy or tunnelling. They are for atoms that already lie as at that end, so the supply of a reactant isn't in them. A barrier under 0.15 eV has none, nor has a path with no top between its ends, or an end that is held or that lies over a dip. The isotope ratio is from the harmonic partition functions of the modes above. An error of 0.1 eV is a factor of 18 at 125 °C, and of 6 at 400 °C.", "forward at 125 °C": {"log10_per_second": {"HSE06": -14.1, "HISS": -16.8, "r²SCAN": -14.6}, "spread_in_decades": 2.7, "rate_over_that_with_D_for_every_moving_H": 1.6}, "forward at 400 °C": {"log10_per_second": {"HSE06": -2.8, "HISS": -4.5, "r²SCAN": -3.1}, "spread_in_decades": 1.7, "rate_over_that_with_D_for_every_moving_H": 1.5}, "reverse at 125 °C": {"log10_per_second": {"HSE06": -3.4, "HISS": -4.9, "r²SCAN": -2.1}, "spread_in_decades": 2.8, "rate_over_that_with_D_for_every_moving_H": 4.5}, "reverse at 400 °C": {"log10_per_second": {"HSE06": 3.5, "HISS": 2.6, "r²SCAN": 4.3}, "spread_in_decades": 1.7, "rate_over_that_with_D_for_every_moving_H": 2.6}}, "electrons_in_HSE06": {"gap of Si, eV": 1.13, "start": {"iao_charges": {"H290": -0.18, "Si96": 0.81, "Si95": 0.82, "O106": -0.88}, "localised orbitals over the valence edge of Si": [{"eV": 1.11, "spin": "both", "filling": 0.0, "largest_shares": {"Si95": 0.11, "Si96": 0.1, "H290": 0.09, "Si84": 0.04}}]}, "top": {"iao_charges": {"H290": 0.27, "Si96": 0.57, "Si95": 0.56, "O106": -0.82}, "localised orbitals over the valence edge of Si": [{"eV": 0.87, "spin": "both", "filling": 0.0, "largest_shares": {"Si95": 0.19, "H290": 0.1, "Si96": 0.08, "Si79": 0.04}}]}, "end": {"iao_charges": {"H290": 0.44, "Si96": 0.6, "Si95": 0.37, "O106": -0.73}, "localised orbitals over the valence edge of Si": [{"eV": 1.13, "spin": "both", "filling": 0.0, "largest_shares": {"Si95": 0.11, "Si96": 0.05, "Si79": 0.04, "Si80": 0.04}}]}}, "ends_in_HSE06": {"start": [{"atom": "H290", "bonds_angstrom": {"Si96": 1.657, "Si95": 1.681}, "bond_angles_degrees": [172.1]}, {"atom": "Si96", "bonds_angstrom": {"O107": 1.633, "H290": 1.657, "Si88": 2.361, "Si87": 2.425}, "bond_angles_degrees": [92.4, 98.4, 102.7, 108.6, 116.6, 129.0]}, {"atom": "Si95", "bonds_angstrom": {"O106": 1.613, "H290": 1.681, "Si84": 2.331, "Si85": 2.375}, "bond_angles_degrees": [95.2, 99.2, 103.3, 109.3, 117.2, 126.2]}, {"atom": "O106", "bonds_angstrom": {"Si95": 1.613, "Si160": 1.631}, "bond_angles_degrees": [145.8]}], "end": [{"atom": "H290", "bonds_angstrom": {"O106": 0.967}}, {"atom": "Si96", "bonds_angstrom": {"O107": 1.664, "Si88": 2.38, "Si87": 2.433, "Si95": 2.488}, "bond_angles_degrees": [95.6, 101.8, 103.9, 112.3, 116.1, 123.8]}, {"atom": "Si95", "bonds_angstrom": {"O106": 1.884, "Si84": 2.375, "Si85": 2.375, "Si96": 2.488}, "bond_angles_degrees": [95.6, 107.5, 112.0, 112.2, 112.5, 116.8]}, {"atom": "O106", "bonds_angstrom": {"H290": 0.967, "Si160": 1.726, "Si95": 1.884}, "bond_angles_degrees": [106.3, 112.7, 139.8]}]}, "near_atoms_in_HSE06_angstrom": {"start": {"H290": [0.45, 0.19, -1.08], "O106": [-1.3, -1.01, 0.26], "Si95": [-0.82, -0.89, -1.28], "Si96": [1.68, 1.31, -1.11], "O107": [2.14, 1.36, 0.46], "Si160": [-1.22, -1.9, 1.63], "O169": [-0.6, -1.02, 2.82], "O220": [-0.1, -3.01, 1.32], "Si84": [-2.39, 0.36, -2.47], "Si85": [0.43, -2.5, -2.49], "Si175": [3.12, 0.89, 1.71], "Si87": [0.34, 2.89, -2.37], "O129": [3.43, -0.68, 1.5], "O236": [-2.73, -2.32, 2.04], "Si88": [3.13, 0.19, -2.6], "O97": [3.22, -2.51, -0.84], "Si92": [-3.36, 2.2, -1.26], "Si79": [-0.94, 1.58, -3.89], "Si94": [2.13, -3.65, -1.3], "Si80": [1.72, -1.13, -3.95], "O103": [-4.17, 2.09, 0.19], "Si91": [4.33, -1.42, -1.42], "O101": [-3.55, -3.24, -0.12], "O205": [4.52, 1.69, 1.66], "H102": [5.1, -0.77, -0.35], "Si119": [-3.99, -3.18, 1.44], "Si76": [-3.66, -1.09, -3.91], "Si77": [-0.95, -3.87, -3.85], "O100": [4.54, 3.67, 0.03]}, "top, those over 0.1 Å from the start": {"H290": [0.0, 0.0, 0.0], "O106": [-0.99, -0.76, 0.31], "Si95": [-0.64, -0.74, -1.41], "Si96": [1.41, 1.07, -1.04], "O107": [2.05, 1.29, 0.48], "Si160": [-1.12, -1.82, 1.61], "O220": [-0.02, -2.94, 1.27], "O236": [-2.66, -2.21, 1.89], "Si88": [3.0, 0.17, -2.57]}, "end, those over 0.1 Å from the start": {"H290": [-2.17, -0.47, 0.23], "O106": [-1.32, -0.91, 0.29], "Si95": [-0.43, -0.59, -1.34], "Si96": [1.42, 1.06, -1.08], "O107": [2.02, 1.25, 0.47], "O220": [-0.06, -2.95, 1.2]}}, "other_routes_in_r²SCAN": ["Its top lies 0.06 eV over the given one's."], "run_times": ["r²SCAN relaxation in our DFT code (289 atoms): 156 s on 16 vCPUs (AMD EPYC).", "r²SCAN single point with a search for lower states in our DFT code (289 atoms): 184 s on 32 vCPUs (AMD EPYC).", "sketches of the reaction's routes from a model of springs: 4 s on 2 vCPUs (AMD EPYC).", "searches for saddles and their ends with a learned potential, and not DFT (289 atoms): 19 s on one shared H100.", "r²SCAN single point in our DFT code, 2 runs (289 atoms): 123 to 151 s each on 16 vCPUs (Intel Xeon, Intel Xeon 6975P-C).", "r²SCAN relaxation of a reaction's end in our DFT code, 4 runs (289 atoms): 151 to 206 s each on 16 vCPUs (AMD EPYC, Intel Xeon).", "r²SCAN elastic band in our DFT code, 2 runs (289 atoms): 805 to 2,209 s each on 32 vCPUs (AMD EPYC, Intel Xeon).", "r²SCAN single point with a search for lower states in our DFT code, 3 runs (289 atoms): 19 to 21 s each on one H100.", "HSE06 relaxation in our DFT code (289 atoms): 481 s on 32 vCPUs (AMD EPYC).", "HSE06 single point with a search for lower states in our DFT code, 4 runs (289 atoms): 73 to 76 s each on one H100.", "HSE06 relaxation of a reaction's end in our DFT code, 2 runs (289 atoms): 22 to 27 s each on one H100.", "HSE06 elastic band in our DFT code (289 atoms): 148 s on one H100.", "HISS single point with a search for lower states in our DFT code, 3 runs (289 atoms): 95 to 103 s each on one H100.", "HISS single point with a search for lower states in our DFT code (289 atoms): 100 s on one H200.", "r²SCAN displacements of hydrogen in our DFT code, 3 runs (289 atoms): 249 to 679 s each on 16 vCPUs (AMD EPYC, Intel Xeon)."]}